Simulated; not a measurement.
{"material": "amorphous SiO₂/largely crystalline HfO₂ with an oxide layer of 75% Sc and 25% Ga", "family": "dipole layers between amorphous silica and largely crystalline hafnia", "design": {"dopant": "Ga", "codopant": "Sc", "share": 75}, "added_cations_1e14_per_cm2": {"Ga": 1.81, "Sc": 5.44}, "method": "Learned potentials made this structure. NEP89 quenched the two films, and PET-MAD relaxed them, and then, with every mass set to 25 u, melted the middle of the stack at 5000 K, held it at 3200 K for 4.5 ps, cooled it to 1400 K in 9 ps and then to 100 K, and relaxed it. r²SCAN at 500 eV (PAW, Γ point, dipole correction) then relaxed it for up to 12 steps, towards 0.12 eV/Å. Atoms tagged 0 stayed where the potentials put them, and those tagged 2 moved as one body. The undoped stacks' and crystalline oxides' values were calculated beforehand in the DFT code, with the same PAW files. A threshold shift is the vacuum step of a blank, which is the same stack with a layer of HfO₂, less this stack's.", "check_against_measurements": "This method missed its check: for six elements, differences between mean shifts were 0.32 V off, where 0.25 was allowed and predicting no change gives 0.44. That supports a large change's direction, and not its size. The other quantities are unchecked. No measured shift was compared for Ga. Measured with Sc alone, in other stacks: −0.05 V for a whole film of its oxide, with fixed charge taken out (Adachi et al., ECS Transactions 11(4), 157, 2007).", "limits": "There is no silicon channel, gate metal or fixed charge, and the layer was put at the interface by hand. The potentials have no explicit long-range electrostatics. PET-MAD's energies favour large dipoles more than r²SCAN's do, so it probably exaggerates differences between layers. The slab's free faces can set its gap. The melt's height is fixed by an assumed volume for each oxide, which the added thickness mostly repeats.", "note": "This is one small glass. Its step scatters from glass to glass by 0.6 to 1.2 V, depending on the layer, so only the mean of many is a prediction. A state's shares are as the DFT code divides it among the atoms, and another division would give other shares.", "zero_of_the_shifts": "The blank only adds HfO₂ to HfO₂, which should shift nothing, yet its vacuum step lies 0.26 ± 0.05 V from that of the stack with no layer, for an unknown cause. So the zero of these shifts is unsure by about that much, and those from the blank were mostly more negative than the measured ones. This layer's mean shift is negative from the blank and positive from the stack with no layer, so the calculation doesn't show which way it moves a threshold.", "threshold_shift_of_all_cells_V": {"mean": -0.206, "standard_error": 0.065, "cells": 125, "mean_from_the_stack_with_no_layer": 0.062}, "r2SCAN": {"vacuum_step_hafnia_less_silica_eV": -0.474, "slab_gap_eV": 4.177, "highest_filled_state_shares": {"Si": 0.0, "O": 0.95, "Hf": 0.05, "Ga": 0.0, "Sc": 0.0}, "lowest_empty_state_shares": {"Si": 0.01, "O": 0.33, "Hf": 0.21, "Ga": 0.0, "Sc": 0.45}, "threshold_shift_V": -0.774, "largest_force_left_eV_per_angstrom": 0.102, "dopants": {"Ga": {"effective_coordination_number": 3.97, "oxygen_bond_angstrom": 1.841, "share_of_its_oxygens_on_Si": 0.38, "share_of_its_oxygens_on_Hf": 0.62}, "Sc": {"effective_coordination_number": 4.85, "oxygen_bond_angstrom": 2.069, "share_of_its_oxygens_on_Si": 0.58, "share_of_its_oxygens_on_Hf": 0.46}}, "Si_O_Si_bridges": 39, "oxygens_on_one_Si": 18, "O_O_bonds": 0}, "structure_from_the_learned_potentials": {"cell_angstrom": [10.5, 10.5, 29.0], "elements": "Si O O O O O O Si O Si O O Si O Si Si O O O O O O O Si O Si Si Si O Si O O Si O Si O O O Si Si O O O O O O Si Si O O O O O O Si Si O O O O O Si Si O O O O Si O Si O Si Hf O O Hf O O Hf Hf Hf O O Hf O O Hf O O O O O O Hf Hf O O Hf O O O O O O O O Hf O O Hf O O Hf Hf O O Hf O O O O O O Hf O Hf O O O Hf O O O Hf Hf Hf Hf O O O O O Hf Hf O Ga O Sc O O Sc O O O Sc Sc Sc O O Sc O Ga O O", "tags": "11101010101011101001100101010110001111101001011000011100110100110100000121111222111222112121221211121112111222122122121122212111121221212121222211111111111111111111", "positions_angstrom": [[9.98, 0.258, 13.715], [1.742, 8.112, 9.55], [10.409, 1.871, 13.68], [4.388, 4.452, 6.33], [2.484, 3.786, 11.996], [7.135, 4.186, 6.262], [6.293, 8.504, 13.749], [8.097, 5.47, 6.638], [2.363, 4.752, 14.956], [2.338, 1.19, 6.074], [6.287, 1.492, 10.033], [5.652, 2.505, 7.707], [5.119, 7.033, 9.785], [6.67, 6.449, 10.196], [5.879, 4.74, 16.015], [0.326, 8.301, 8.699], [3.766, 8.607, 13.627], [5.387, 7.601, 8.307], [7.51, 8.94, 7.24], [5.081, 0.779, 12.065], [9.886, 3.986, 19.654], [2.685, 3.723, 8.042], [7.8, 0.941, 7.831], [1.225, 3.943, 11.02], [9.202, 10.196, 5.685], [7.038, 3.828, 11.927], [0.176, 9.542, 6.016], [9.581, 3.2, 13.128], [9.549, 5.746, 5.937], [4.929, 1.887, 10.898], [1.813, 9.251, 17.796], [5.148, 8.707, 6.045], [6.307, 1.23, 8.479], [0.181, 9.492, 7.631], [2.215, 6.735, 10.292], [7.14, 5.213, 12.729], [7.016, 5.731, 15.448], [3.696, 6.268, 9.714], [7.335, 5.15, 9.35], [5.132, 10.328, 6.302], [5.425, 0.058, 14.684], [1.743, 5.409, 6.102], [5.978, 4.854, 8.543], [1.259, 5.427, 10.289], [0.517, 6.892, 7.909], [3.64, 1.971, 9.855], [2.773, 5.645, 16.187], [0.481, 6.482, 6.335], [0.49, 7.967, 5.549], [2.345, 2.781, 5.616], [3.814, 0.568, 5.756], [4.935, 7.845, 11.252], [9.664, 8.347, 9.805], [10.321, 3.784, 11.819], [2.765, 4.144, 6.472], [6.256, 7.944, 6.977], [7.704, 4.053, 10.438], [7.094, 7.454, 20.038], [8.501, 5.274, 8.213], [5.464, 3.296, 11.697], [6.557, 0.323, 5.639], [7.849, 10.387, 6.57], [4.986, 8.942, 14.687], [4.458, 6.043, 13.114], [1.267, 0.123, 5.444], [1.139, 2.759, 9.852], [5.297, 0.058, 7.927], [2.272, 2.344, 8.787], [1.971, 1.234, 7.657], [5.749, 4.013, 7.153], [7.004, 6.656, 6.358], [3.838, 7.395, 12.538], [9.956, 2.185, 23.12], [1.85, 3.826, 19.845], [1.376, 1.94, 17.67], [0.66, 5.69, 19.328], [7.018, 0.426, 19.754], [3.558, 3.934, 23.547], [2.115, 7.433, 22.025], [4.706, 5.682, 23.113], [4.794, 1.709, 15.759], [7.5, 9.209, 11.55], [2.226, 7.187, 16.143], [9.954, 5.685, 23.129], [5.956, 5.683, 21.528], [5.998, 0.432, 23.495], [0.25, 2.122, 19.391], [6.403, 1.223, 17.346], [8.806, 7.436, 23.556], [10.347, 9.898, 12.415], [8.809, 0.441, 23.555], [9.712, 0.348, 19.562], [8.807, 3.933, 23.55], [4.705, 9.18, 23.119], [8.215, 0.326, 18.083], [0.705, 9.178, 21.544], [0.486, 10.354, 14.978], [8.471, 4.169, 18.174], [8.378, 0.22, 13.973], [0.749, 3.936, 23.493], [4.027, 2.529, 17.532], [4.695, 4.166, 19.446], [9.894, 5.537, 17.67], [3.233, 9.181, 21.731], [9.778, 9.354, 17.523], [2.219, 5.202, 17.712], [8.726, 7.432, 17.625], [8.485, 2.186, 21.731], [0.749, 0.435, 23.494], [7.371, 7.435, 22.022], [7.417, 5.987, 18.091], [3.558, 7.433, 23.546], [9.956, 9.184, 23.131], [5.978, 5.745, 19.469], [8.484, 9.187, 21.744], [3.23, 5.683, 21.73], [3.029, 0.64, 18.31], [0.712, 2.184, 21.538], [7.213, 3.872, 19.814], [4.309, 1.282, 19.674], [0.704, 5.688, 21.542], [3.236, 2.182, 21.737], [5.999, 3.94, 23.494], [5.778, 2.338, 19.06], [3.558, 0.431, 23.55], [0.524, 9.152, 19.394], [8.827, 7.241, 12.7], [9.059, 2.221, 17.904], [4.439, 5.522, 16.477], [7.372, 0.436, 22.027], [1.817, 7.389, 19.832], [8.483, 5.686, 21.741], [5.998, 7.429, 23.49], [5.947, 9.025, 19.437], [7.369, 3.936, 22.022], [6.715, 10.377, 12.913], [4.704, 2.183, 23.126], [6.478, 3.856, 17.278], [5.958, 2.189, 21.543], [4.762, 7.227, 19.018], [0.748, 7.435, 23.503], [5.959, 9.179, 21.537], [2.12, 3.933, 22.021], [2.121, 0.432, 22.023], [7.286, 8.959, 17.897], [3.157, 3.843, 18.556], [4.345, 9.619, 18.431], [3.641, 4.112, 13.54], [8.034, 2.731, 12.651], [9.568, 7.412, 15.752], [3.566, 8.002, 17.598], [9.521, 4.278, 14.303], [3.182, 0.467, 16.24], [3.232, 2.254, 14.524], [0.668, 8.66, 16.098], [6.858, 7.175, 12.253], [8.682, 6.03, 14.383], [1.726, 0.435, 19.882], [4.817, 8.317, 16.104], [1.686, 1.578, 15.529], [5.372, 3.576, 14.949], [9.317, 8.667, 11.558], [9.865, 7.436, 19.306], [2.402, 7.212, 11.843]]}, "structure_after_r2SCAN": {"cell_angstrom": [10.5, 10.5, 29.0], "elements": "Si O O O O O O Si O Si O O Si O Si Si O O O O O O O Si O Si Si Si O Si O O Si O Si O O O Si Si O O O O O O Si Si O O O O O O Si Si O O O O O Si Si O O O O Si O Si O Si Hf O O Hf O O Hf Hf Hf O O Hf O O Hf O O O O O O Hf Hf O O Hf O O O O O O O O Hf O O Hf O O Hf Hf O O Hf O O O O O O Hf O Hf O O O Hf O O O Hf Hf Hf Hf O O O O O Hf Hf O Ga O Sc O O Sc O O O Sc Sc Sc O O Sc O Ga O O", "tags": "11101010101011101001100101010110001111101001011000011100110100110100000121111222111222112121221211121112111222122122121122212111121221212121222211111111111111111111", "positions_angstrom": [[9.84, 0.241, 13.519], [1.723, 8.129, 9.561], [10.325, 1.837, 13.485], [4.388, 4.452, 6.33], [2.462, 3.839, 11.782], [7.135, 4.186, 6.262], [6.144, 8.483, 13.751], [8.097, 5.47, 6.638], [2.206, 4.934, 14.577], [2.338, 1.19, 6.074], [6.255, 1.466, 10.034], [5.652, 2.505, 7.707], [5.061, 7.037, 9.761], [6.592, 6.429, 10.212], [5.698, 4.787, 15.755], [0.326, 8.301, 8.699], [3.627, 8.636, 13.518], [5.387, 7.601, 8.307], [7.51, 8.94, 7.24], [4.97, 0.787, 12.032], [9.629, 4.062, 19.354], [2.685, 3.723, 8.042], [7.8, 0.941, 7.831], [1.142, 3.964, 10.901], [9.202, 10.196, 5.685], [6.981, 3.784, 11.852], [0.176, 9.542, 6.016], [9.499, 3.182, 13.01], [9.549, 5.746, 5.937], [4.873, 1.876, 10.858], [1.518, 9.346, 17.517], [5.148, 8.707, 6.045], [6.307, 1.23, 8.479], [0.181, 9.492, 7.631], [2.16, 6.704, 10.238], [7.106, 5.135, 12.68], [6.871, 5.769, 15.244], [3.648, 6.253, 9.66], [7.324, 5.171, 9.349], [5.132, 10.328, 6.302], [5.266, 0.052, 14.584], [1.743, 5.409, 6.102], [5.978, 4.854, 8.543], [1.154, 5.441, 10.166], [0.517, 6.892, 7.909], [3.599, 1.951, 9.815], [2.598, 5.743, 15.872], [0.481, 6.482, 6.335], [0.49, 7.967, 5.549], [2.345, 2.781, 5.616], [3.814, 0.568, 5.756], [4.821, 7.923, 11.154], [9.599, 8.288, 9.729], [10.262, 3.827, 11.743], [2.765, 4.144, 6.472], [6.256, 7.944, 6.977], [7.678, 4.029, 10.386], [6.862, 7.528, 19.709], [8.501, 5.274, 8.213], [5.402, 3.301, 11.604], [6.557, 0.323, 5.639], [7.849, 10.387, 6.57], [4.804, 8.948, 14.64], [4.563, 6.139, 12.949], [1.267, 0.123, 5.444], [1.068, 2.751, 9.774], [5.297, 0.058, 7.927], [2.272, 2.344, 8.787], [1.971, 1.234, 7.657], [5.749, 4.013, 7.153], [7.004, 6.656, 6.358], [3.765, 7.439, 12.438], [9.688, 2.26, 22.799], [1.592, 3.896, 19.512], [1.126, 2.002, 17.35], [0.405, 5.754, 19.003], [6.756, 0.492, 19.454], [3.29, 4.008, 23.226], [1.848, 7.507, 21.704], [4.439, 5.757, 22.792], [4.613, 1.761, 15.544], [7.305, 9.135, 11.49], [2.01, 7.268, 15.881], [9.686, 5.759, 22.808], [5.688, 5.758, 21.207], [5.73, 0.507, 23.173], [-0.008, 2.198, 19.076], [6.142, 1.304, 17.076], [8.539, 7.51, 23.234], [10.147, 9.898, 12.202], [8.542, 0.516, 23.234], [9.432, 0.436, 19.285], [8.54, 4.008, 23.229], [4.437, 9.254, 22.798], [7.967, 0.397, 17.794], [0.438, 9.252, 21.222], [0.358, 10.336, 14.748], [8.24, 4.226, 17.872], [8.256, 0.211, 13.872], [0.481, 4.011, 23.172], [3.776, 2.597, 17.245], [4.433, 4.223, 19.174], [9.665, 5.589, 17.356], [2.966, 9.256, 21.41], [9.501, 9.43, 17.262], [2.022, 5.279, 17.379], [8.442, 7.518, 17.359], [8.218, 2.26, 21.41], [0.482, 0.509, 23.172], [7.104, 7.509, 21.701], [7.197, 6.036, 17.824], [3.29, 7.507, 23.225], [9.689, 9.258, 22.809], [5.732, 5.788, 19.164], [8.217, 9.261, 21.423], [2.962, 5.758, 21.409], [2.773, 0.705, 18.03], [0.445, 2.258, 21.217], [6.971, 3.933, 19.523], [4.04, 1.354, 19.386], [0.436, 5.762, 21.22], [2.969, 2.256, 21.416], [5.731, 4.014, 23.173], [5.528, 2.404, 18.818], [3.291, 0.505, 23.229], [0.224, 9.248, 19.095], [8.662, 7.188, 12.594], [8.821, 2.281, 17.59], [4.251, 5.554, 16.148], [7.104, 0.51, 21.706], [1.595, 7.459, 19.459], [8.216, 5.76, 21.419], [5.73, 7.504, 23.168], [5.688, 9.077, 19.127], [7.101, 4.01, 21.7], [6.58, 10.318, 12.862], [4.437, 2.257, 22.805], [6.226, 3.919, 17.048], [5.691, 2.264, 21.222], [4.508, 7.263, 18.789], [0.48, 7.51, 23.182], [5.691, 9.253, 21.215], [1.852, 4.007, 21.7], [1.854, 0.506, 21.702], [7.009, 9.049, 17.573], [2.917, 3.909, 18.246], [4.0, 9.64, 18.265], [3.568, 4.159, 13.349], [7.975, 2.675, 12.539], [9.343, 7.472, 15.524], [3.177, 8.017, 17.515], [9.433, 4.202, 14.232], [2.996, 0.515, 15.972], [3.05, 2.372, 14.311], [0.444, 8.678, 15.858], [6.632, 7.079, 12.3], [8.606, 5.978, 14.249], [1.443, 0.524, 19.573], [4.533, 8.331, 16.039], [1.502, 1.613, 15.257], [5.257, 3.605, 14.684], [9.111, 8.599, 11.446], [9.62, 7.495, 19.006], [2.33, 7.1, 11.811]]}, "run_times": ["melt and quench of 2 cells with the learned potential PET-MAD, 64 runs (164 atoms): 4,152 to 5,146 s each on 4 vCPUs (AMD EPYC).", "r²SCAN relaxation, 127 runs (164 atoms): 97 to 1,127 s each on 16 vCPUs (AMD EPYC, Intel Xeon).", "HSE06 single point, 4 runs (164 atoms): 407 to 981 s each on 16 vCPUs (AMD EPYC, Intel Xeon)."]}